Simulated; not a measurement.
{"formula": "SrTc2F11", "space_group": "I4/mcm", "property": "magnetic ground state among collinear orders", "method": {"name": "r²SCAN", "program": "dft", "known_error": "On insulators without a U in our tests, it told rightly whether a magnet has a net moment or is an antiferromagnet in 124 of 135, missed measured ordered moments by 0.4 μB on average, and gave an order to 9 of 22 that really have none. Its competing phases and elements may have used any of our builds. Put on one zero, their energies agreed within 0.13 meV per atom in nine of ten, but about one magnetic run in fifty ended in another state."}, "notes": ["The moments are spins alone, and a site's is that within a sphere whose radius is about 0.4 of its atom's shortest bond. That holds only a third to three quarters of a 4d or 5d ion's spin.", "A label such as F2 counts that element's sites, in the structure's order."], "caution": "Some of these results are doubtful; see the notes after them.", "structure": {"cell": {"a": 8.973, "c": 10.783}, "sites": [["Sr", "4a", 0, 0, 0.25], ["Tc", "8h", 0.1587, 0.6587, 0], ["F", "4d", 0, 0.5, 0], ["F", "8h", 0.3019, 0.8019, 0], ["F", "32m", 0.0552, 0.232, 0.3747]], "relaxed_in": "r²SCAN", "starting_structure": "a calculated one from the Alexandria database"}, "values": {"magnetic_order": "antiferromagnetic", "kind_of_order_is_decided_in_this_method": false, "net_moment_μB_per_formula_unit": 0.0, "site_moments_μB": {"Tc": [1.3, -1.3], "F2": [0.07, -0.07], "F3": [0.07, -0.07]}, "list_of_orders": [{"order": "parallel spins", "energy_meV_per_magnetic_atom": 0}, {"order": "the ground state's order (spins opposed in none of the Tc–Tc pairs at 4.03 Å, half at 4.78 Å and half at 5.86 Å)", "energy_meV_per_magnetic_atom": 0.4}, {"order": "spins opposed in none of the Tc–Tc pairs at 4.03 Å, none at 4.78 Å and all at 5.86 Å", "energy_meV_per_magnetic_atom": 0.9}, {"order": "spins opposed in none of the Tc–Tc pairs at 4.03 Å, all at 4.78 Å and all at 5.86 Å", "energy_meV_per_magnetic_atom": 3.0}, {"order": "spins opposed in all of the Tc–Tc pairs at 4.03 Å, half at 4.78 Å and half at 5.86 Å", "energy_meV_per_magnetic_atom": 45}]}, "ground_state": {"method": "r²SCAN", "program": "dft", "energy_above_hull_meV_per_atom": 0}, "notes_on_the_results": {"notes": ["The lowest orders lie so close that the rougher and the final runs rank them differently, so the kind of order isn't decided.", "By their coarse meshes of k-points, the list's energies can be several meV off.", "Spins are parallel out to 4.03 Å, and opposed in half of the Tc–Tc pairs at 4.78 Å and in half at 5.87 Å. The spins form (110) layers 2.0 to 2.3 Å apart, three up and three down. The pairs that F bridges at over 140° are Tc–F–Tc at 4.03 Å (180°), all parallel.", "This is the lowest state found from 11 collinear starts. The list's distances and energies, per Tc, are from rougher runs with fewer k-points, on the structure relaxed from parallel spins. With the two compared states relaxed and with the full k-points, this state lies 2.0 meV per Tc below parallel spins. The list leaves out further states, from +4.2 up.", "In its magnetic order, a distortion shifts atoms by up to 0.01 Å, which is averaged out in the structure that is given.", "Without a U, the gap in r²SCAN of a compound with moments on an open d shell can be several times too narrow."]}}